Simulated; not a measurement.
{"formula": "RbAgLa2Br8", "space_group": "P2/m", "property": "refractive index and optical absorption", "method": {"name": "r²SCAN+rVV10 by independent particles, moved to HSE06's gap, without excitons, local fields, phonons or spin–orbit coupling", "program": "dft", "known_error": "In our tests on 54 crystals with direct gaps over 1.2 eV, it missed the refractive index measured below the gap by 3% on average, while Abbe numbers were about a quarter too high, and absorption near the edge was often only half the measured."}, "notes": ["r²SCAN+rVV10 misplaces the f levels of La, so the transitions from or to them are unreliable.", "The onsets share the error of HSE06's gap. In our tests on 80 compounds of Cu or Ag, HSE06 missed the measured gap by 0.35 eV on average, and was usually too narrow.", "The remaining notes are on the crystal's structure and ground state.", "r²SCAN+rVV10 puts Cu's and Ag's filled d levels too high, so such a compound's gap is typically 1 to 2 eV too narrow, and can close."], "values": {"refractive_index_at_long_wavelengths": 1.84, "electronic_permittivity": 3.39, "refractive_index_at_589_nm": 1.89, "refractive_index_at_589_nm_by_polarisation": {"at 40° from a": 1.83, "along b": 1.89, "at 44° from c": 1.94}, "birefringence_at_long_wavelengths": 0.1, "birefringence_at_589_nm": 0.115, "abbe_number": 25, "onset_of_direct_absorption_at_1_per_μm_eV": 4.12, "onset_above_band_gap_eV": 0.3, "onset_of_direct_absorption_at_10_per_μm_eV": 4.78, "direct_absorption_at_589_nm_per_μm": 0, "efficiency_of_an_ideal_solar_cell_0.5_μm_thick_by_direct_absorption_percent": 0.0}, "structure": {"cell": {"a": 6.906, "b": 9.128, "c": 6.931, "beta": 93.95}, "sites": [["Rb", "1a", 0, 0, 0], ["Ag", "1b", 0, 0.5, 0], ["La", "2l", 0.5, 0.2594, 0.5], ["Br", "2m", 0.2648, 0, 0.6148], ["Br", "2n", 0.2565, 0.5, 0.6444], ["Br", "4o", 0.2602, 0.2851, 0.1444]], "relaxed_in": "r²SCAN+rVV10", "starting_structure": "a calculated one from the Alexandria database"}, "ground_state": {"method": "r²SCAN+rVV10", "program": "dft", "energy_above_hull_meV_per_atom": 119, "magnetic_order": "none"}, "notes_on_the_results": {"notes": ["Every transition is moved up by 0.87 eV, which makes the least direct gap 3.82 eV, as in HSE06. That is also its band gap.", "The transition across r²SCAN+rVV10's least direct gap, at Γ, is forbidden or nearly so: its Kane energy 2|p|²/m is under 0.01 eV. The first transition at that point whose mean Kane energy is 1 eV or more lies 1.90 eV higher.", "Direct absorption that is under 1 per μm, but can still matter in a thick piece, begins at the least direct gap of 3.82 eV.", "Some polarisation reaches 1 per μm at 4.10 eV, and each has done so by 4.51 eV. But they don't all reach it at once until 4.67 eV.", "Up to 11 eV, the mean ε₂, smoothed by 0.1 eV, has peaks of 1.7 at 5.2 eV, 4.4 at 6.4 eV and 4.0 at 8.7 eV."]}, "run_times": {"this_property": ["HSE06 single point with band energies (12 atoms, 24 k-points, bands at 5 k-points): 27 s on 16 vCPUs (Intel Xeon).", "r²SCAN+rVV10 single point with independent-particle optics (12 atoms, 36 k-points, 18-point k-mesh for the optics, 151 bands, k·p interpolation between the k-points): 83 s on 4 vCPUs (Intel Xeon).", "r²SCAN+rVV10 single point with independent-particle optics (12 atoms, 36 k-points, 1 k-point for the optics, 54 empty bands): 48 s on 4 vCPUs (Intel Xeon).", "Together these used 16 vCPU-minutes."]}}